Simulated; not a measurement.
{"formula": "ZnS", "space_group": "P6_3mc", "property": "piezoelectric response", "method": {"name": "r²SCAN, from the Berry phases and stresses of strained cells, the Born charges and the vibrations at Γ, at 0 K", "program": "dft", "known_error": "In our tests of r²SCAN on three crystals like wurtzite, d₃₃ was 2 to 20% from the measured one, and a soft crystal's coefficients, or those whose electrons' and atoms' parts largely cancel, can be much further off."}, "notes": ["The coefficients are the independent ones of one domain, in Voigt's notation, with x along a and y in the plane of a and b. e is for a held strain, and d for a free crystal.", "The remaining notes are on the crystal's structure and ground state.", "The gap in r²SCAN is typically 20 to 30% too narrow, by our tests."], "caution": "Some of these results are doubtful; see the notes after them.", "structure": {"cell": {"a": 3.809, "c": 12.466}, "sites": [["Zn", "2a", 0, 0, 0], ["Zn", "2b", "1/3", "2/3", 0.25], ["S", "2a", 0, 0, 0.1871], ["S", "2b", "1/3", "2/3", 0.4375]], "relaxed_in": "r²SCAN", "starting_structure": "a measured one from the Crystallography Open Database"}, "values": {"largest_longitudinal_e_C_per_m2": 0.16, "largest_longitudinal_d_pC_per_N": 1.7, "largest_shear_d_pC_per_N": 3.0, "size_of_hydrostatic_d_pC_per_N": 0.3, "largest_longitudinal_g_mV_m_per_N": 22.1, "largest_thickness_coupling_k2_percent": 0.2, "largest_shear_thickness_coupling_k2_percent": 0.5, "largest_clamped_film_e31f_C_per_m2": 0.16, "largest_harvesting_figure_GPa": 0.3, "e_C_per_m2": {"e15": -0.09, "e31": -0.11, "e33": 0.16}, "d_pC_per_N": {"d15": -3.0, "d31": -1.0, "d33": 1.7}, "elastic_constants_GPa": {"C11": 129, "C12": 59.8, "C13": 45.2, "C33": 149, "C44": 30.3}}, "ground_state": {"method": "r²SCAN", "program": "dft", "energy_above_hull_meV_per_atom": 0, "magnetic_order": "none"}, "notes_on_the_results": {"notes": ["The longitudinal e is largest in size along c, at +0.16 C/m². Of that, −0.75 comes from the electrons with the atoms held, and +0.91 from the atoms' shifts, which follow the vibration at 272 cm⁻¹ (67% S and 33% Zn, by kinetic energy).", "A plate's most nearly longitudinal thickness vibration has a coupling k² of up to 0.2%, with the plate's normal along c. Along it, the static permittivity with the cell held is 8.6, and the stiffness against stretching is 149 GPa. A shear thickness vibration's k² is up to 0.5%, with the normal along any direction 32° from c.", "In a film that its substrate holds in the plane, the transverse coefficient e₃₁,f, which is the charge on its faces for a stretch in the plane, is up to 0.16 C/m² in size, with the film's normal along c. The harvesting figure e₃₁,f²/ε is up to 0.3 GPa, with the normal along c, where the film's relative permittivity is 8.6.", "In size, the largest longitudinal d is 1.7 pC/N, along c. The largest voltage coefficient g of a plate with electrodes on its faces, which is d over the free crystal's permittivity, both along its normal, is 22.1 mV m/N, along c. The largest shear coefficient of any cut is 3.0 pC/N in size, with the field along any direction normal to c, and the shear in a plane that contains the field. The hydrostatic coefficient, which is the polarisation that an equal pressure on all sides gives, is 0.3 pC/N in size. For a field along the polar axis, in whichever sense gives the larger result, the least of the three principal strain coefficients is −1.0 pC/N.", "The electrons' and the atoms' parts largely cancel, so e and the figures that follow from it are rough."]}, "run_times": {"this_property": ["r²SCAN DFPT Γ-point phonons, permittivity and Born charges with their ground state (8 atoms, 147 k-points, 256-point k-mesh for the field's response in a reduced basis): 50 s on 16 vCPUs (AMD EPYC).", "r²SCAN single point with Berry-phase polarisation, 5 runs (8 atoms, 98 k-points): 8 to 17 s each on 4 vCPUs (AMD EPYC), summing to 66 s.", "Together these used 18 vCPU-minutes."]}}